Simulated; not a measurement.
{"formula": "C22H28N2O2S2", "space_group": "C2", "property": "band gap under pressure", "method": {"name": "r²SCAN+rVV10, from cells of slightly less and more volume with the shape and atoms relaxed, at 0 K", "program": "dft", "known_error": "In our tests of r²SCAN on nine mostly stiff crystals without moments, the gap's dE/d ln V was on average 1.0 eV from the measured one and its dE/dP 7 meV per GPa, though a soft crystal's error per GPa can be many times that."}, "notes": ["Its molecules, chains or layers are only weakly bound to one another, so the modulus, and any slope per GPa, is rough.", "The remaining notes are on the crystal's structure and ground state.", "In a crystal of molecules, the gap in r²SCAN+rVV10 was typically 35 to 45% narrower than by G₀W₀ in our tests."], "structure": {"cell": {"a": 19.593, "b": 8.763, "c": 5.925, "beta": 91.25}, "sites": [["C", "4c", 0.0622, 0, 0.2536], ["C", "4c", 0.0671, 0.5429, 0.7636], ["C", "4c", 0.0851, 0.6772, 0.6556], ["C", "4c", 0.0955, 0.5087, 0.9754], ["C", "4c", 0.1315, 0.7771, 0.7586], ["C", "4c", 0.1346, 0.0521, 0.2043], ["C", "4c", 0.1419, 0.6082, 0.0772], ["C", "4c", 0.1588, 0.1872, 0.3504], ["C", "4c", 0.1608, 0.7429, 0.9688], ["C", "4c", 0.2122, 0.8483, 0.0786], ["C", "4c", 0.2351, 0.0015, 0.4146], ["H", "4c", 0.0308, 0.4647, 0.685], ["H", "4c", 0.0503, 0.8916, 0.1708], ["H", "4c", 0.0567, 0.9855, 0.4359], ["H", "4c", 0.0638, 0.7039, 0.4898], ["H", "4c", 0.0808, 0.4046, 0.0607], ["H", "4c", 0.1176, 0.25, 0.4298], ["H", "4c", 0.1377, 0.0806, 0.0242], ["H", "4c", 0.1456, 0.8815, 0.6734], ["H", "4c", 0.164, 0.5827, 0.2425], ["H", "4c", 0.1893, 0.2662, 0.2502], ["H", "4c", 0.2323, 0.9277, 0.9516], ["H", "4c", 0.2217, 0.5473, 0.6811], ["H", "4c", 0.2551, 0.7814, 0.1469], ["H", "4c", 0.2461, 0.4207, 0.4583], ["O", "4c", 0.2003, 0.1199, 0.5247], ["N", "4c", 0.1834, 0.9311, 0.2673], ["S", "4c", -0.002, 0.1406, 0.1722]], "relaxed_in": "r²SCAN+rVV10", "starting_structure": "a measured one from the Crystallography Open Database"}, "values": {"gap_slope_with_pressure_meV_per_GPa": -160, "gap_slope_with_log_volume_eV": 1.76, "least_direct_gap_slope_with_log_volume_eV": 1.39, "hydrostatic_bulk_modulus_GPa": 11.0}, "ground_state": {"method": "r²SCAN+rVV10", "program": "dft", "energy_above_hull_meV_per_atom": 185, "band_gap_eV": 3.16, "magnetic_order": "none"}, "notes_on_the_results": {"notes": ["With 2% less and more volume (steps of 0.02 in ln V), and the shape and atoms relaxed, the pressure changes by +0.24 and −0.20 GPa, which is a bulk modulus of 11.0 GPa. Each 1% of volume changes a by 0.30%, b by 0.33% and c by 0.37%, and the angles too.", "The r²SCAN+rVV10 gap changes by −35 meV when squeezed and by +35 meV when stretched, so dE/d ln V is 1.76 eV and dE/dP is −160.3 meV per GPa.", "The least direct gap changes by −27 meV when squeezed and by +28 meV when stretched, so its dE/d ln V is 1.39 eV and its dE/dP is −126.7 meV per GPa.", "The remaining notes are on the crystal's structure and ground state.", "Its volume ends 7% smaller than in the measured structure from which it began. The calculation leaves out thermal and zero-point expansion."]}, "run_times": {"this_property": ["r²SCAN+rVV10 relaxation in a fixed cell, 9 runs (56 atoms, 96 k-points): from 13 s (1 step) to 2.2 min (9 steps) on 16 vCPUs, summing to 9.8 min.", "r²SCAN+rVV10 single point with band energies, 3 runs (56 atoms, 24 k-points, bands at 30 k-points): 22 to 32 s each on 16 vCPUs (Intel Xeon), summing to 82 s.", "Together these used 3.0 vCPU-hours."]}}